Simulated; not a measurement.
{"property": "hyperfine couplings of a paramagnetic defect, as ESR and ENDOR would see them", "host": "α-Al₂O₃", "formula": "Al2O3", "defect": "Ge on a site of Al next to N on a site of O", "symbol": "Ge_Al–N_O", "charge": 1, "spin_S": "1/2", "method": "Every coupling is calculated by DFT, and not measured, in the plane-wave PAW program VASP 6.6.1 (a patched build), with the tensors as in Szász, Hornos, Marsman and Gali (Phys. Rev. B 88, 075202). Each is under its method's name: the screened hybrid HSE06; DD-PBE0, an unscreened hybrid with a share of 1/ε∞ = 0.322 of exact exchange (with ε∞ from r²SCAN in our DFT code); the meta-GGA r²SCAN; or the GGA PBEsol. With less exact exchange a trapped carrier tends to spread further. The cell has 190 sites, on r²SCAN's lattice from our DFT code, with the Γ point alone, a cutoff of 400 eV and the PAW files Al_GW, Ge_d_GW, N and O. The starting structure and the spin came from an earlier search over sites, shapes and spins, in r²SCAN and HSE06 in our DFT code. HSE06 relaxed it at that spin, aiming at forces under 0.05 eV/Å. Each method was then made self-consistent at that one structure and spin, from HSE06's orbitals. The contact term includes VASP's perturbative term for the core's polarisation at N and O, which VASP finds with a GGA's potential in every method. It leaves out the frozen core's polarisation at Al and Ge. The calculation is scalar-relativistic, with no spin–orbit coupling, and so has no g shift and no orbital term. It has no vibrations either. Nuclear spins, moments and abundances are from EasySpin's table, after Stone (IAEA INDC(NDS)-0658 and 0650).", "lab_check": "For nuclei other than transition-metal guests' own, the method passed its check against 73 measured couplings of 45 centres: HSE06's median error in a coupling's size was 7%, with 65 within 30%. DD-PBE0's was 7%, r²SCAN's 10% and PBEsol's 19%. HSE06's median error in 16 measured quadrupole couplings' sizes was 8%, and 58 of 71 centres had the point group of their source's model. Signs weren't checked, and many of the measured values were read from abstracts or from others' tables. Another 8 measured centres have no finished calculation.", "known_error": "In tests in HSE06 on a few centres, the largest coupling of the atom with the most spin changed by up to 7% in a cell twice as large (5 centres, in SiC, AlN, Si₃N₄ and HfO₂), by up to 3% with a higher cutoff and finer grids (9 centres), and by under 1% when relaxed further (10). In the first two of those tests, weaker couplings changed by up to 11% and 6%. All of those were at the Γ point. For five more centres in smaller cells of InGaZnO₄, In₂O₃ and ZnO, three of them at a mean-value point, the higher cutoff and finer grids changed none by over 4%. In narrower gaps the spin reaches further, and the errors are larger: for Se⁺ in Si, in PBEsol, 512 sites on a mesh changed the nearest Si's coupling by about 20%, and a weaker one by over a factor of two. Each PAW file was tested on a few small radicals or free ions, against all-electron X2C in PySCF in the same functional, with the coupling's operator by our own code. Each isotope below has VASP's error in a for the worst test with s-like spin, and for the worst with pure p or d spin, whose a comes from polarisation alone, where there was such a test. Those errors are percentages of the all-electron HSE06 value, and a positive one lies on the side away from zero. With p or d spin, much of r²SCAN's and PBEsol's difference from HSE06 in a is this error in the core's treatment, so b and the atoms' spins compare the functionals more fairly. The field gradients weren't tested in that way. Quadrupole couplings of B, Zn, Ga, Ge and In may be somewhat off. Searching 61 defects again, with three times the random moves, found a lower state at 7 of their 183 stable charges (4%).", "definitions": "Couplings are for H = S·A·I, with the state's whole spin S, and include the sign of the isotope's magnetic moment. The isotropic part a is the contact term. The axial part b is half of the dipolar principal value of largest size, so an axial tensor has a + 2b along its axis and a − b across it. At g = 2, 28.0 MHz splits a line by 1 mT. Vzz is the electric field gradient's principal value of largest size, and η is |Vxx − Vyy|/|Vzz|. In the methods other than HSE06, b and Vzz are from the principal values whose axes lie nearest to HSE06's. An atom's spin is the net spin, in electrons, of all the space that is nearer to it than to any other atom, so a vacancy's is shared among its neighbours. The parts by angular momentum are those within its PAW sphere, which misses much of a diffuse orbital and can take in some of a neighbour's. Places are in Å from the defect's middle. They and the axes are in the Cartesian frame of the primitive cell below. A small v is a vacancy.", "notes": ["The quadrupole coupling of Al may be somewhat too small, through its PAW file."], "structure_in_HSE06": {"in_words": "One Ge lies on a 6-fold site of Al, with 1 N at 1.85 Å and 5 O at 1.85 to 1.99 Å. One N lies on a 4-fold site of O, with 1 Ge at 1.85 Å and 3 Al at 1.92 to 2.10 Å. Those two atoms are 1.85 Å apart.", "atoms_as_element_x_y_z_spin": ["Ge -0.83 0.03 -0.42 0.00", "N 0.83 -0.03 0.42 0.81", "O -1.56 1.51 0.42 0.00", "O -1.71 -1.36 0.42 0.01", "Al 1.60 1.46 1.34 0.00", "O -2.25 0.00 -1.72 0.00", "O -0.09 1.29 -1.73 0.02", "O -0.07 -1.25 -1.74 0.00", "Al 1.60 -1.42 -0.88 0.01", "Al 1.66 -1.38 1.80 0.01"]}, "spin_on_all_atoms_by_element": {"HSE06": {"Al": 0.02, "Ge": 0.0, "N": 0.81, "O": 0.17}, "DD-PBE0": {"Al": 0.02, "Ge": 0.0, "N": 0.83, "O": 0.15}, "r²SCAN": {"Al": 0.02, "Ge": 0.0, "N": 0.79, "O": 0.19}, "PBEsol": {"Al": 0.03, "Ge": 0.0, "N": 0.72, "O": 0.26}}, "isotopes": {"¹⁴N": {"I": "1", "γ/2π_MHz/T": 3.078, "Q_barn": 0.02044, "natural_abundance_percent": 99.632, "tests_on_radicals": {"with s-like spin": {"all_electron_a_in_HSE06_MHz": 127, "VASP's_error_percent": {"HSE06": 2, "r²SCAN": 13, "PBEsol": 5}}, "with pure p spin": {"all_electron_a_in_HSE06_MHz": 26.2, "VASP's_error_percent": {"HSE06": 6, "r²SCAN": 67, "PBEsol": 22}}, "VASP's_error_in_b_in_HSE06_percent": 3}}, "⁷³Ge": {"I": "9/2", "γ/2π_MHz/T": -1.49, "Q_barn": -0.19, "natural_abundance_percent": 7.73, "tests_on_radicals": {"with s-like spin": {"all_electron_a_in_HSE06_MHz": -209, "VASP's_error_percent": {"HSE06": -3, "r²SCAN": -4, "PBEsol": 0}}, "with pure p spin": {"all_electron_a_in_HSE06_MHz": -60.2, "VASP's_error_percent": {"HSE06": -12, "r²SCAN": -18, "PBEsol": 1}}, "VASP's_error_in_b_in_HSE06_percent": -1}}, "¹⁷O": {"I": "5/2", "γ/2π_MHz/T": -5.774, "Q_barn": -0.0256, "natural_abundance_percent": 0.038, "tests_on_radicals": {"with s-like spin": {"all_electron_a_in_HSE06_MHz": -275, "VASP's_error_percent": {"HSE06": 3, "r²SCAN": 15, "PBEsol": 6}}, "with pure p spin": {"all_electron_a_in_HSE06_MHz": -58.8, "VASP's_error_percent": {"HSE06": 5, "r²SCAN": 69, "PBEsol": 19}}, "VASP's_error_in_b_in_HSE06_percent": 2}}, "²⁷Al": {"I": "5/2", "γ/2π_MHz/T": 11.103, "Q_barn": 0.1466, "natural_abundance_percent": 100.0, "tests_on_radicals": {"with s-like spin": {"all_electron_a_in_HSE06_MHz": 640, "VASP's_error_percent": {"HSE06": -1, "r²SCAN": -5, "PBEsol": 0}}, "with pure p spin": {"all_electron_a_in_HSE06_MHz": -118, "VASP's_error_percent": {"HSE06": 4, "r²SCAN": 11, "PBEsol": -4}}, "VASP's_error_in_b_in_HSE06_percent": 0}}}, "about_the_shells": "No symmetry was imposed on the runs. The approximate point group has those of the crystal's operations that keep the nearby atoms within 0.07 Å (0.2 Å in a flexible network, if its bonds match), and the main spins and their couplings within 15%, in HSE06 or on a mesh if one was run. Spins and tensors are averaged over it, since the supercell and its k-point often have less symmetry than the defect. Where they split like nuclei by more than that, the group found is too low. A shell is the nuclei of one element that lie about as far from the defect's middle and whose principal values match within about 5% of the largest, by symmetry or by chance. Its values are their mean, and its place, neighbours and axis are those of one of them. Only the defect's own atoms, those with the most spin and the most strongly coupled are given, and none that lies nearly as close to the defect's image in the next cell. The values are for one frozen structure, whose spin can be gathered on fewer atoms than ESR finds. A real centre that hops or tunnels between like distortions shows their average, and one on another of the host's sites may differ.", "approximate_point_group": "C1", "shells": [{"nucleus": "¹⁴N", "count": 1, "role": "the defect's own and the one with the most spin in HSE06", "place_Å": "0.83 -0.03 0.42", "neighbours": "1 Ge at 1.85 Å and 3 Al at 1.92 to 2.10 Å", "spin_on_each_atom": {"HSE06": 0.814, "DD-PBE0": 0.83, "r²SCAN": 0.793, "PBEsol": 0.719}, "spin_in_its_sphere_in_HSE06": {"s": 0.019, "p": 0.532}, "isotropic_a_MHz": {"HSE06": 22.7, "DD-PBE0": 24.2, "r²SCAN": 47.0, "PBEsol": 17.6}, "core's_part_of_a_in_HSE06_MHz": -38.3, "axial_b_MHz": {"HSE06": 38.8, "DD-PBE0": 39.3, "r²SCAN": 38.4, "PBEsol": 34.1}, "principal_values_in_HSE06_MHz": [100, -16.4, -15.7], "axis_of_b_in_HSE06": "-0.46 -0.39 0.80", "quadrupole_coupling_eQVzz/h_MHz": {"HSE06": 5.35, "DD-PBE0": 5.46, "r²SCAN": 5.17, "PBEsol": 4.59}, "η_in_HSE06": 0.6}, {"nucleus": "⁷³Ge", "count": 1, "role": "the defect's own", "place_Å": "-0.83 0.03 -0.42", "from_the_nearest_atom_with_the_most_spin_Å": 1.85, "neighbours": "1 N at 1.85 Å and 5 O at 1.85 to 1.99 Å", "spin_on_each_atom": {"HSE06": -0.003, "DD-PBE0": -0.003, "r²SCAN": -0.004, "PBEsol": -0.002}, "spin_in_its_sphere_in_HSE06": {"s": -0.006, "p": -0.009, "d": 0.004}, "isotropic_a_MHz": {"HSE06": 19.3, "DD-PBE0": 20.2, "r²SCAN": 18.3, "PBEsol": 17.4}, "axial_b_MHz": {"HSE06": 0.34, "DD-PBE0": 0.39, "r²SCAN": 0.39, "PBEsol": 0.23}, "principal_values_in_HSE06_MHz": [20.0, 19.1, 18.8], "axis_of_b_in_HSE06": "0.97 0.14 0.18", "quadrupole_coupling_eQVzz/h_MHz": {"HSE06": 34.8, "DD-PBE0": 35.2, "r²SCAN": 34.3, "PBEsol": 33.9}, "η_in_HSE06": 0.35}, {"nucleus": "¹⁷O", "count": 2, "place_Å": "-0.04 -1.44 2.56", "from_the_nearest_atom_with_the_most_spin_Å": 2.7, "neighbours": "4 Al at 1.86 to 2.05 Å", "spin_on_each_atom": {"HSE06": 0.042, "DD-PBE0": 0.039, "r²SCAN": 0.047, "PBEsol": 0.058}, "spin_in_its_sphere_in_HSE06": {"s": 0.002, "p": 0.035}, "isotropic_a_MHz": {"HSE06": -12.9, "DD-PBE0": -13.8, "r²SCAN": -15.0, "PBEsol": -9.0}, "core's_part_of_a_in_HSE06_MHz": 5.89, "axial_b_MHz": {"HSE06": -7.52, "DD-PBE0": -7.06, "r²SCAN": -8.46, "PBEsol": -9.68}, "principal_values_in_HSE06_MHz": [-27.9, -5.4, -5.38], "axis_of_b_in_HSE06": "-0.25 -0.58 0.78", "quadrupole_coupling_eQVzz/h_MHz": {"HSE06": 2.39, "DD-PBE0": 2.39, "r²SCAN": 2.27, "PBEsol": 2.24}, "η_in_HSE06": 0.56}, {"nucleus": "²⁷Al", "count": 1, "place_Å": "1.60 1.46 1.34", "from_the_nearest_atom_with_the_most_spin_Å": 1.92, "neighbours": "5 O at 1.86 to 1.98 Å and 1 N at 1.92 Å", "spin_on_each_atom": {"HSE06": 0.0, "DD-PBE0": -0.001, "r²SCAN": -0.002, "PBEsol": 0.0}, "spin_in_its_sphere_in_HSE06": {"s": -0.002, "p": -0.004, "d": 0.001}, "isotropic_a_MHz": {"HSE06": -21.2, "DD-PBE0": -21.9, "r²SCAN": -22.5, "PBEsol": -18.8}, "axial_b_MHz": {"HSE06": 1.16, "DD-PBE0": 1.15, "r²SCAN": 0.92, "PBEsol": 1.02}, "principal_values_in_HSE06_MHz": [-22.5, -22.3, -18.9], "axis_of_b_in_HSE06": "0.27 0.69 0.67", "quadrupole_coupling_eQVzz/h_MHz": {"HSE06": -3.94, "DD-PBE0": -3.92, "r²SCAN": -3.98, "PBEsol": -4.2}, "η_in_HSE06": 0.65}, {"nucleus": "¹⁷O", "count": 1, "place_Å": "-0.09 1.29 -1.73", "from_the_nearest_atom_with_the_most_spin_Å": 2.69, "neighbours": "3 Al at 1.89 to 2.01 Å and 1 Ge at 1.96 Å", "spin_on_each_atom": {"HSE06": 0.018, "DD-PBE0": 0.017, "r²SCAN": 0.021, "PBEsol": 0.026}, "spin_in_its_sphere_in_HSE06": {"p": 0.016}, "isotropic_a_MHz": {"HSE06": -2.7, "DD-PBE0": -3.06, "r²SCAN": -3.31, "PBEsol": -1.18}, "core's_part_of_a_in_HSE06_MHz": 2.64, "axial_b_MHz": {"HSE06": -3.66, "DD-PBE0": -3.45, "r²SCAN": -4.13, "PBEsol": -4.68}, "principal_values_in_HSE06_MHz": [-10.0, 1.04, 0.87], "axis_of_b_in_HSE06": "0.46 -0.45 0.76", "quadrupole_coupling_eQVzz/h_MHz": {"HSE06": 2.9, "DD-PBE0": 2.92, "r²SCAN": 2.78, "PBEsol": 2.67}, "η_in_HSE06": 0.69}, {"nucleus": "²⁷Al", "count": 1, "place_Å": "1.66 -1.38 1.80", "from_the_nearest_atom_with_the_most_spin_Å": 2.1, "neighbours": "5 O at 1.82 to 2.01 Å and 1 N at 2.10 Å", "spin_on_each_atom": {"HSE06": 0.014, "DD-PBE0": 0.014, "r²SCAN": 0.012, "PBEsol": 0.013}, "spin_in_its_sphere_in_HSE06": {"p": 0.004, "d": 0.004}, "isotropic_a_MHz": {"HSE06": 0.25, "DD-PBE0": 0.47, "r²SCAN": -0.45, "PBEsol": 3.05}, "axial_b_MHz": {"HSE06": 3.75, "DD-PBE0": 3.82, "r²SCAN": 3.48, "PBEsol": 3.37}, "principal_values_in_HSE06_MHz": [7.75, -3.56, -3.44], "axis_of_b_in_HSE06": "0.40 -0.63 0.67", "quadrupole_coupling_eQVzz/h_MHz": {"HSE06": 3.5, "DD-PBE0": 3.55, "r²SCAN": 3.28, "PBEsol": 3.21}, "η_in_HSE06": 0.59}, {"nucleus": "²⁷Al", "count": 1, "place_Å": "1.60 -1.42 -0.88", "from_the_nearest_atom_with_the_most_spin_Å": 2.05, "neighbours": "5 O at 1.82 to 1.98 Å and 1 N at 2.05 Å", "spin_on_each_atom": {"HSE06": 0.006, "DD-PBE0": 0.006, "r²SCAN": 0.005, "PBEsol": 0.006}, "spin_in_its_sphere_in_HSE06": {"p": 0.001, "d": 0.002}, "isotropic_a_MHz": {"HSE06": -4.64, "DD-PBE0": -4.62, "r²SCAN": -5.38, "PBEsol": -3.08}, "axial_b_MHz": {"HSE06": 2.62, "DD-PBE0": 2.67, "r²SCAN": 2.39, "PBEsol": 2.32}, "principal_values_in_HSE06_MHz": [-7.32, -7.21, 0.61], "axis_of_b_in_HSE06": "-0.38 0.68 0.63", "quadrupole_coupling_eQVzz/h_MHz": {"HSE06": -3.74, "DD-PBE0": -3.72, "r²SCAN": -3.66, "PBEsol": -3.92}, "η_in_HSE06": 0.94}, {"nucleus": "¹⁷O", "count": 1, "place_Å": "0.12 1.41 2.62", "from_the_nearest_atom_with_the_most_spin_Å": 2.73, "neighbours": "4 Al at 1.85 to 1.99 Å", "spin_on_each_atom": {"HSE06": 0.011, "DD-PBE0": 0.01, "r²SCAN": 0.014, "PBEsol": 0.018}, "spin_in_its_sphere_in_HSE06": {"p": 0.01}, "isotropic_a_MHz": {"HSE06": -1.68, "DD-PBE0": -1.84, "r²SCAN": -2.08, "PBEsol": -0.82}, "core's_part_of_a_in_HSE06_MHz": 1.64, "axial_b_MHz": {"HSE06": -2.38, "DD-PBE0": -2.21, "r²SCAN": -2.8, "PBEsol": -3.35}, "principal_values_in_HSE06_MHz": [-6.43, 0.72, 0.69], "axis_of_b_in_HSE06": "-0.14 0.62 0.77", "quadrupole_coupling_eQVzz/h_MHz": {"HSE06": 2.42, "DD-PBE0": 2.44, "r²SCAN": 2.28, "PBEsol": 2.18}, "η_in_HSE06": 0.45}], "agreement_between_methods": {"about": "Each is against HSE06. The overlap is 1 − Σ|s − s′|/Σ(|s| + |s′|) over all atoms, and is 1 where their spins are the same. The counts and the mean are over the shells above that have a principal value of 5 MHz or more in HSE06, and the mean is of the changes' sizes, in the principal value whose axis lies nearest to that of HSE06's largest.", "DD-PBE0": {"overlap_of_the_atoms'_spins": 0.98, "shells_with_the_same_sign_of_a": "8 of 8", "same_strongest_shell": true, "mean_change_in_the_largest_principal_value_percent": 2}, "r²SCAN": {"overlap_of_the_atoms'_spins": 0.97, "shells_with_the_same_sign_of_a": "7 of 8", "same_strongest_shell": true, "mean_change_in_the_largest_principal_value_percent": 13}, "PBEsol": {"overlap_of_the_atoms'_spins": 0.9, "shells_with_the_same_sign_of_a": "8 of 8", "same_strongest_shell": true, "mean_change_in_the_largest_principal_value_percent": 14}}, "host_crystal": {"space_group": "R-3c", "primitive_cell_Å": ["-4.7596 0.0000 0.0000", "2.3798 -4.1219 0.0000", "-2.3798 1.3740 4.3321"], "supercell_matrix": [[-2, -3, -1], [0, 2, -1], [3, 0, -1]], "nearest_image_Å": 12.7}, "run_times": ["a rough start in PBEsol or PBEsol+U, an HSE06 relaxation, and the couplings in HSE06 and then in the three other methods, in VASP (190 atoms): 3,765 s on 16 vCPUs (Intel Xeon)."]}